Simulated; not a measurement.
{"formula": "BaSnO2", "space_group": "P2_1/c", "property": "lattice thermal conductivity", "of": {"temperature_K": 300}, "method": {"name": "the phonons' Boltzmann equation with three-phonon, four-phonon and isotope scattering, and wave-like tunnelling between branches, on forces from r²SCAN", "program": "The DFT code, phono3py 4.13 and FourPhonon 1.3, with our own scripts for the force constants", "known_error": "In our test of r²SCAN near 300 K on 7 crystals with such strongly damped phonons, it was typically a factor of 1.4 from the measured value, and mostly too low."}, "notes": ["The crystal is taken as perfectly ordered, and any mixing of its elements on one kind of site, as in a solid solution, would usually lower the conductivity, and greatly if their masses differ widely.", "The conductivity is a mean over directions, for the perfect lattice as it is at 0 K, whether or not that survives to this temperature.", "The force constants were fitted to the forces in 86 randomly displaced supercells, with Born charges found by perturbation theory with r²SCAN.", "The strongest bonds set the cubic forces' share, which says little of a loosely held atom.", "The carriers' medians are weighted by the heat that each mode carries, and that of the free path needn't be the product of the other two. These medians follow whichever modes still carry the heat, so more scattering can raise them.", "Branches are counted from the lowest at each wavevector.", "The phonons' mesh has 495 wavevectors, and a listed mode's share of the heat is that of all its equivalent wavevectors together. The modes nearest Γ also stand for the longer waves that the mesh misses, so their shares, and those of the lowest frequencies, depend on the mesh.", "Tunnelling between branches is in the conductivity, and is left out of the shares of the heat and of the medians.", "The grains' walls are taken to scatter every phonon. The values by axis within one grain have the bulk crystal's tunnelling.", "Wavevectors q are in the reciprocal axes of the conventional cell.", "The values leave out spin–orbit coupling.", "The remaining notes are on the crystal's structure and ground state.", "The gap in r²SCAN is typically 20 to 30% too narrow, by our tests."], "caution": "Some of these results are doubtful; see the notes after them.", "values": {"conductivity_W_per_m_K": 1.4, "conductivity_by_axis_W_per_m_K": {"a": 1.3, "b": 1.4, "c": 1.5}, "principal_conductivities_W_per_m_K": [1.2, 1.4, 1.5], "isotopically_pure_conductivity_W_per_m_K": 1.4, "conductivity_in_100_nm_grains_W_per_m_K": 1.1, "conductivity_by_axis_within_one_100_nm_grain_W_per_m_K": {"a": 1.1, "b": 1.1, "c": 1.2}, "frequency_below_which_heat_is_carried_in_100_nm_grains_cm-1": {"50%": 45, "90%": 459}, "percent_of_heat_by_the_lowest_three_branches_in_100_nm_grains": 52, "lattice_thermal_diffusivity_mm2_per_s": 0.75, "isochoric_heat_capacity_MJ_per_m3_K": 1.84, "heat_carriers": {"median_free_path_nm": 14, "median_speed_km_per_s": 2.0, "median_lifetime_ps": 6.6, "percent_of_heat_capacity_that_carries_half_the_heat": 0.84}, "frequency_below_which_heat_is_carried_cm-1": {"50%": 35, "90%": 353}, "percent_of_heat_by_frequency_cm-1": {"0 to 100": 79, "100 to 200": 5, "200 to 300": 3, "300 to 400": 5, "400 to 500": 3, "500 to 600": 5}, "percent_of_heat_by_branch": {"1": 16, "2": 31, "3": 16, "4": 4, "5": 4, "6": 1, "7 to 48": 28}, "modes_that_carry_the_most_heat": [{"branch": 2, "at": "q = (0, 1/5, 0)", "equivalent_wavevectors": 2, "frequency_cm-1": 14, "speed_km_per_s": 2.3, "lifetime_ps": 130, "percent_of_heat": 5.8}, {"branch": 2, "at": "q = (0, 0, 1/9)", "equivalent_wavevectors": 2, "frequency_cm-1": 15, "speed_km_per_s": 2.1, "lifetime_ps": 100, "percent_of_heat": 4.6}, {"branch": 2, "at": "q = (1/11, 1/5, 0)", "equivalent_wavevectors": 4, "frequency_cm-1": 18, "speed_km_per_s": 2.2, "lifetime_ps": 42, "percent_of_heat": 2.8}, {"branch": 3, "at": "q = (1/11, 0, 0)", "equivalent_wavevectors": 2, "frequency_cm-1": 22, "speed_km_per_s": 3.8, "lifetime_ps": 20, "percent_of_heat": 2.3}, {"branch": 3, "at": "q = (0, 1/5, 1/9)", "equivalent_wavevectors": 4, "frequency_cm-1": 34, "speed_km_per_s": 3.5, "lifetime_ps": 11, "percent_of_heat": 2.0}, {"branch": 3, "at": "q = (0, 1/5, 0)", "equivalent_wavevectors": 2, "frequency_cm-1": 22, "speed_km_per_s": 3.4, "lifetime_ps": 18, "percent_of_heat": 1.8}, {"branch": 1, "at": "q = (1/11, 0, 0)", "equivalent_wavevectors": 2, "frequency_cm-1": 12, "speed_km_per_s": 2.0, "lifetime_ps": 50, "percent_of_heat": 1.6}, {"branch": 3, "at": "q = (1/11, 1/5, 0)", "equivalent_wavevectors": 4, "frequency_cm-1": 30, "speed_km_per_s": 3.4, "lifetime_ps": 9.6, "percent_of_heat": 1.6}], "heat_capacity_weighted_anharmonic_linewidth_percent_of_frequency": 6.7, "cubic_forces_at_classical_thermal_displacements_percent_of_harmonic": 21, "four_phonon_percent_of_heat_carrying_phonons_scattering": 13, "tunnelling_percent_of_conductivity": 19}, "structure": {"cell": {"a": 5.268, "b": 11.015, "c": 5.464, "beta": 92.37}, "sites": [["Ba", "4e", 0.0149, 0.1263, 0.2418], ["Sn", "4e", 0.4893, 0.6285, 0.7556], ["O", "4e", 0.1221, 0.1288, 0.7329], ["O", "4e", 0.448, 0.6979, 0.1063]], "relaxed_in": "r²SCAN", "starting_structure": "a calculated one from the Open Quantum Materials Database"}, "ground_state": {"method": "r²SCAN", "program": "dft", "energy_above_hull_meV_per_atom": 89, "magnetic_order": "none"}, "notes_on_the_results": {"notes": ["The direction of the lowest principal value lies 26° from the normal to b and c.", "The conductivity would be 14% higher without four-phonon scattering, and unchanged in the relaxation-time approximation.", "Our own correction for the longest sound waves, which phono3py's mesh samples poorly, gives 12% of the conductivity.", "Tunnelling isn't calculated again for the mean values without four-phonon scattering, with one isotope of each element and in grains, but is held at 0.27 W/(m K).", "By the fitted force constants, the lowest optical mode at Γ is 47 cm⁻¹, moving the atoms mostly along a, with 59% of its kinetic energy on Ba and 34% on Sn; and the lowest mode of the waves that double the cell, at q = (0, 1/2, 0), is 30 cm⁻¹, moving the atoms mostly along a, with 49% of its kinetic energy on Ba, 40% on Sn and 10% on O. Under 40 cm⁻¹ the fit can be off by tens of cm⁻¹, and can hide a weak instability.", "At 300 K its phonons are strongly damped. Heat then also shifts their frequencies, which is left out, and can change the value by a third or more.", "A separate calculation of its harmonic spectrum, by frozen waves, found no imaginary mode at its own wavevectors."]}, "run_times": {"this_property": ["Drawing of randomly displaced supercells: 1 s on 4 vCPUs (AMD EPYC).", "r²SCAN single point, 90 runs: from 10 s (48 atoms, 8 k-points) to 48 s (80 atoms, 2×2×2 k-mesh) on 16 vCPUs (AMD EPYC), summing to 35 min.", "r²SCAN DFPT permittivity and Born charges with their ground state (16 atoms, 48 k-points, further k-points of its own for the field's response): 31 s on 16 vCPUs (AMD EPYC).", "phono3py and FourPhonon, phonon Boltzmann transport with three-phonon scattering and randomly sampled four-phonon processes, after a fit of force constants to given forces (16 atoms, 495 three-phonon q-points): 6.5 min on 16 vCPUs (Intel Xeon).", "Together these used 11 vCPU-hours."]}}